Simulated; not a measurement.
{"formula": "YSe2", "space_group": "P2_1/c", "property": "Seebeck coefficient against doping and temperature", "of": {"carriers": "holes"}, "method": {"name": "Boltzmann equation at a constant relaxation time, on r²SCAN's bands with spin–orbit coupling", "program": "The DFT code and BoltzTraP2 26.3.1", "known_error": "In our tests on 18 doped crystals with gaps under 1 eV in r²SCAN, it missed 76 measured coefficients by 24 μV/K in the median, and nine in ten by under 100. Our checks add no k-points between the lines that a note describes, so a value can occasionally be off by several times what they show, above all where many bands cross near an edge, as in a supercell."}, "notes": ["Each mass is that of one parabolic band with as many holes and the same conductivity or Seebeck coefficient. Those are of the holes alone, and count the undoped crystal's own among them.", "While one sign of carrier conducts, the coefficient depends on how the relaxation time changes with energy, and not on its length. The second set of values has scattering in proportion to the density of states, which in doped crystals missed measurements by more, nearly always falling short, and sometimes had the wrong sign.", "The highest power factor is sought among the dopings of 10¹⁷ to 10²¹ per cm³ that give the coefficient the carriers' own sign, and leave the Fermi level within 0.5 eV of the gap.", "Doping only moves the Fermi level in the static crystal's bands, which is crude at 10²¹ per cm³. Phonon drag and polarons are left out, and whether the crystal can be so doped or so heated isn't calculated."], "caution": "Some of these results are doubtful; see the notes after them.", "structure": {"cell": {"a": 8.275, "b": 4.084, "c": 8.26, "beta": 90.18}, "sites": [["Y", "4e", 0.2256, 0.221, 0.3733], ["Se", "4e", 0.1299, 0.742, 0.1255], ["Se", "4e", 0.4973, 0.6867, 0.3807]], "relaxed_in": "r²SCAN", "starting_structure": "a calculated one from the Alexandria database"}, "values": {"net_doping_per_cm3": [1e+18, 1e+19, 1e+20, 1e+21], "seebeck_coefficient_microvolt_per_K": {"300 K": [541, 348, 152, 21], "600 K": [272, 364, 209, 42], "900 K": [199, 250, 236, 61]}, "seebeck_coefficient_with_scattering_by_density_of_states_microvolt_per_K": {"300 K": [500, 336, 147, 15], "600 K": [-49, 233, 200, 31], "900 K": [null, null, 208, 45]}, "seebeck_coefficient_by_axis_microvolt_per_K": {"best conducting": {"300 K": [541, 346, 151, 20], "600 K": [347, 376, 207, 39], "900 K": [270, 298, 236, 57]}, "second": {"300 K": [543, 352, 156, 23], "600 K": [238, 360, 213, 46], "900 K": [163, 226, 240, 68]}, "third": {"300 K": [null, null, null, null], "600 K": [-361, null, null, null], "900 K": [-290, -307, null, null]}}, "conductivity_over_relaxation_time_1e18_per_ohm_m_s": {"300 K": [0.17, 1.6, 16, 130], "600 K": [0.81, 1.8, 15, 120], "900 K": [3.0, 3.6, 15, 120]}, "conductivity_over_relaxation_time_by_axis_1e18_per_ohm_m_s": {"best conducting": {"300 K": [0.34, 3.4, 33, 250], "600 K": [1.5, 3.6, 31, 240], "900 K": [5.4, 6.8, 30, 240]}, "second": {"300 K": [0.15, 1.5, 15, 130], "600 K": [0.81, 1.7, 15, 130], "900 K": [3.1, 3.6, 14, 120]}, "third": {"300 K": [null, null, null, null], "600 K": [0.13, null, null, null], "900 K": [0.55, 0.42, null, null]}}, "undoped_seebeck_coefficient_microvolt_per_K": {"300 K": 352, "600 K": 234, "900 K": 191}, "undoped_seebeck_coefficient_with_scattering_by_density_of_states_microvolt_per_K": {"300 K": -245, "600 K": -88, "900 K": null}, "undoped_seebeck_coefficient_by_axis_microvolt_per_K": {"best conducting": {"300 K": 491, "600 K": 321, "900 K": 265}, "second": {"300 K": 281, "600 K": 194, "900 K": 154}, "third": {"300 K": null, "600 K": -352, "900 K": -288}}, "undoped_conductivity_over_relaxation_time_1e18_per_ohm_m_s": {"300 K": 0.021, "600 K": 0.76, "900 K": 3.0}, "undoped_conductivity_over_relaxation_time_by_axis_1e18_per_ohm_m_s": {"best conducting": {"300 K": 0.038, "600 K": 1.4, "900 K": 5.3}, "second": {"300 K": 0.021, "600 K": 0.76, "900 K": 3.1}, "third": {"300 K": null, "600 K": 0.15, "900 K": 0.57}}, "undoped_carriers_of_each_sign_per_cm3": {"300 K": 9e+16, "600 K": 3.4e+18, "900 K": 1.4e+19}, "fermi_level_below_the_valence_band_top_eV": {"300 K": [-0.1, -0.04, 0.03, 0.31], "600 K": [-0.18, -0.13, 0.0, 0.3], "900 K": [-0.21, -0.18, -0.04, 0.3]}, "conductivity_mass_in_electron_masses": {"300 K": [0.17, 0.17, 0.17, 0.22], "600 K": [0.18, 0.18, 0.18, 0.23], "900 K": [0.19, 0.19, 0.19, 0.23]}, "seebeck_mass_in_electron_masses": {"300 K": [1.5, 1.5, 1.3, 0.69], "600 K": [1.2, 1.2, 1.1, 0.7], "900 K": [1.0, 1.0, 0.99, 0.69]}, "highest_power_factor_over_relaxation_time_1e10_W_per_m_K2_s": {"300 K": 38, "600 K": 70, "900 K": 96}, "doping_at_that_power_factor_per_cm3": {"300 K": 8e+19, "600 K": 2e+20, "900 K": 2e+20}, "seebeck_coefficient_at_that_power_factor_microvolt_per_K": {"300 K": 168, "600 K": 174, "900 K": 170}, "gap_of_these_bands_eV": 0.27}, "ground_state": {"method": "r²SCAN", "program": "dft", "energy_above_hull_meV_per_atom": 23, "magnetic_order": "none"}, "notes_on_the_results": {"notes": ["The undoped crystal's own electrons and holes change the coefficient by 10 μV/K or more up to 10¹⁹ per cm³ at 600 K and up to 10¹⁹ at 900 K, and the second set's often at heavier doping and lower temperature too. Those values hang on the gap, and on giving electrons and holes the same relaxation time. r²SCAN usually makes a gap too narrow. HSE06 gives these bands a gap of 0.54 eV.", "The bands have a gap of 0.27 eV, against a gap of 0.29 eV without spin–orbit coupling.", "Within 0.3 eV of their top, the valence bands have maxima at the zone-boundary point k = (0.5, 0.5, −0.5) (one valley, shared by 2 bands). Here k is in the reciprocal axes of the conventional cell. Valleys with a barrier of under 15 meV between them count as one. Where two bands cross, the interpolation can make the crossing look like a valley.", "The sums count the calculated bands' states within 1.2 eV of the band edges, with BoltzTraP2's limit on the Fermi function's argument (fd._FD_XMAX) set to 60. For the second set, our script finds the mean squared velocity at each energy in bins of 0.005 meV, on up to eight randomly shifted k-meshes.", "BoltzTraP2 interpolated the bands from 1,262 k-points that symmetry leaves distinct, and misses further points near the edges by about 7 meV. The crystal's lattice planes lie up to 8.3 Å apart, so each k-point near a band edge was put on a line of 12 across the zone, at right angles to those planes. As a check, the sums were repeated with lines of half as many, and with a Fourier series that is smoother from one line to the next, and on a coarser mesh of the interpolated bands, each time with other random shifts. That changes the given tables of Seebeck coefficients and conductivities by 5% or less, with a coefficient's size taken as at least 86 μV/K and at most 500. Any that it changes by over 5%, or doesn't give, is null, as is an axis's coefficient wherever its conductivity is. So is any mass or power factor that rests on one, or itself changes by over 10%, or whose best doping isn't settled.", "The undoped values hang on the gap, and the coefficient above all on the assumption that electrons and holes have the same relaxation time. At 300 and 600 K the two sets disagree even in its sign, so the bands alone don't settle it. At 300 K they hold only for a perfect crystal, since a real one's defects can outnumber so few carriers.", "The values without an axis are for grains of all orientations side by side. In so low a symmetry the axes are the conductivity's principal ones, which are found anew at each doping and temperature. It can conduct under 5% as well along the third as it does at best, so the coefficient there is of little use, and a few carriers of the other sign can set it.", "The remaining notes are on the crystal's structure and ground state.", "In r²SCAN, a gap as narrow as this crystal's is often half the real one, or less."]}, "run_times": {"this_property": ["r²SCAN+SOC single point with band energies, 6 runs (12 atoms, 72 k-points): from 47 s (bands at 48 k-points) to 1.8 min (bands at 199 k-points) on 16 vCPUs (Intel Xeon), summing to 7.5 min.", "r²SCAN+SOC single point with band energies, 3 runs (12 atoms, 72 k-points): from 60 s (bands at 179 k-points) to 3.4 min (bands at 178 k-points) on 16 vCPUs (Intel Xeon), summing to 5.5 min.", "BoltzTraP2, band interpolation and Boltzmann transport, 4 runs (12 atoms, 6 bands): from 21 s to 67 s (both of those: 1,262 irreducible k-points) on 4 vCPUs (Intel Xeon), summing to 3.0 min.", "BoltzTraP2, band interpolation and search for valleys (12 atoms, 6 bands, 733 irreducible k-points): 22 s on 4 vCPUs (Intel Xeon).", "Together these used 3.7 vCPU-hours."]}}